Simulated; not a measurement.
{"step": "NHNH* → 2 NH*", "face": "Pt(111)", "about": "Part of a network of reactions for the thermal atomic layer deposition of Pt on itself. The slab was cut from the crystal at rev-vdW-DF2's lattice (a = 3.954 Å), and is 6.8 Å thick, with its lowest 50% of atoms held. In rev-vdW-DF2's tests of this slab with Cl, CO and an adatom, a finer k-mesh than the energies' moved an energy of adsorption by up to 0.02 eV (1.5%), a wider cell (where the site was the same) by 0.03 eV (1.7%), and more held layers by 0.04 eV (2.7%), where the percentages are of those energies' mean size.", "method": "Plane-wave PAW DFT in our DFT code. rev-vdW-DF2 made the structures and vibrations, from starts that learned potentials proposed, and r²SCAN+rVV10, optB88-vdW and RPBE are single points on those structures. optB88-vdW is close kin to rev-vdW-DF2, so their agreement shows little, and RPBE has no dispersion, so it binds large fragments too weakly. A star marks what is adsorbed. Each fragment is alone in its cell on a clean face, where a film that grows is crowded and rough. Energies are electronic, with no zero-point energy unless they say so. The slab is Pt76, with its lowest 38 atoms held, in a cell of 1.29 nm² by 22.5 Å, with a dipole correction. Its k-mesh is 2×2 shifted for structures and 3×3 shifted for energies, which are extrapolated from a Gaussian smearing of 0.2 eV. Each energy had a search for lower electronic states. rev-vdW-DF2's also tested for a magnet, and the other methods have spin only where it found one. Wavenumbers are with the slab held still, so by the reduced mass the stretch of a bond to one of its atoms is too low, by up to about half where that atom is much the lighter. Reactants and products are each at their lowest found, and apart, from runs that aren't among those timed here. Free molecules and solids were relaxed in rev-vdW-DF2 too, in cells and meshes of their own, and each method has one cutoff for them and the slab. Atoms count as bonded within 1.22 times the sum of their covalent radii plus 0.1 Å, and hollows of different stacking aren't told apart.", "search": "The learned potential PET-MAD began 18 scans and 40 guesses with the bonds half made, and refined the lowest, which it also tried at 24 other places. Another learned potential climbed from 32 copies of the lowest tops. DFT tried 4 of the lowest paths, and a lower one may exist. Moves between sites and conformers are taken to be faster than the step. One calculator jumped between all these structures, which is the likely cause of any warning on its trajectory's energy.", "known_errors": ["Against 15 barriers of small molecules on Ru, Rh, Ir and NiAl, derived from measurements (three are those of functionals that match molecular beams, one of them RPBE), the mean absolute error was 0.41 eV (46% of the mean size) in rev-vdW-DF2, 0.50 (55%) in r²SCAN+rVV10, 0.35 (39%) in optB88-vdW and 0.16 (18%) in RPBE. On average rev-vdW-DF2 put the 7 from the gas 0.56 eV (77%) too low, the 5 splittings on the surface 0.29 eV (31%) too low and the 3 recombinations 0.28 eV (22%) too high. In rev-vdW-DF2, 29 differences between them of over 0.2 eV (0.87 on average) were 58% off, and 86% had the right sign. So rev-vdW-DF2 missed our pass mark (0.2 eV and 25%, with differences under 50% off and 85% right in sign). RPBE met it. Trends between faces are barely tested. No measured case had a halogen, a precursor or a large ligand, or was on Mo or a silicide.", "A random 162 steps were searched again on PET-MAD alone, about three times as hard and from another seed. In rev-vdW-DF2 its top was over 0.1 eV lower (about 14% of a typical barrier) in 24, and that much higher in 11. Only 10 of the lower ones were converged saddles that lead to the products, and those were at most 0.5 eV lower.", "As a test of the program alone, VASP made r²SCAN+rVV10 single points on the same structures for 1099 steps of smaller fragments without spin. Its barriers differed from our DFT code's by a mean 0.004 eV (0.6% of their mean size), and by at most 0.03."], "outcome": "The top is a saddle that was converged on DFT's forces, with a negative curvature along its mode. DFT relaxations from its two sides gave the structures before and after it. Those could stop at 0.05 eV/Å, so either may be a shelf and no true minimum.", "top_above_the_reactants_eV": {"rev-vdW-DF2": 1.41, "r²SCAN+rVV10": 1.43, "optB88-vdW": 1.44, "RPBE": 1.55, "range": "0.14 eV, 10% of their mean size (0.03 eV without RPBE)"}, "top_above_the_free_molecule_eV": {"rev-vdW-DF2": -0.21, "r²SCAN+rVV10": -0.54, "optB88-vdW": -0.07, "RPBE": 0.92, "range": "1.46 eV, 336% of their mean size (0.47 eV without RPBE)", "signs": "differ, but only by RPBE's"}, "reaction_energy_eV": {"rev-vdW-DF2": -1.24, "r²SCAN+rVV10": -1.48, "optB88-vdW": -1.2, "RPBE": -1.08, "range": "0.40 eV, 32% of their mean size (0.28 eV without RPBE)", "signs": "agree"}, "rates": {"about": "By transition-state theory, at kT/h over the highest in free energy of the top and the two sides, with no tunnelling, diffusion or count of equivalent paths. Where two fragments meet, a constant is per site, and is to be multiplied by both coverages. The adsorbate's atoms vibrate harmonically on a rigid slab, with imaginary modes and those under 50 cm⁻¹ raised to that, which understates the entropy of what is loosely bound.", "°C": [200, 300, 400], "forward": {"rev-vdW-DF2_zero_point_change_to_the_top_eV": -0.1, "rev-vdW-DF2_prefactor_over_the_top_at_300_°C_per_s": "8.6e+12", "log10_rate_constant_per_s": {"rev-vdW-DF2": [-1.1, 1.4, 3.2], "r²SCAN+rVV10": [-1.4, 1.2, 3.0], "optB88-vdW": [-1.5, 1.1, 2.9], "RPBE": [-2.6, 0.1, 2.1], "range": [1.5, 1.3, 1.1], "range_without_RPBE": [0.4, 0.3, 0.3]}}, "backward": {"rev-vdW-DF2_zero_point_change_to_the_top_eV": -0.07, "rev-vdW-DF2_prefactor_over_the_top_at_300_°C_per_s": "2.2e+13", "log10_rate_constant_per_s": {"rev-vdW-DF2": [-14.2, -9.3, -5.9], "r²SCAN+rVV10": [-17.0, -11.6, -7.8], "optB88-vdW": [-14.2, -9.3, -5.9], "RPBE": [-14.0, -9.2, -5.7], "range": [3.0, 2.4, 2.1], "range_without_RPBE": [2.8, 2.3, 1.9]}}, "from_the_gas": {"about": "Of an ideal gas that is trapped at every collision, and then either leaves or takes this step, on 15 sites a nm².", "collisions_per_site_and_s_at_10_Pa": [15000.0, 13000.0, 12000.0], "log10_chance_per_collision": {"rev-vdW-DF2": [-2.2, -2.5, -2.7], "r²SCAN+rVV10": [0.0, -0.1, -0.4], "optB88-vdW": [-3.7, -3.7, -3.7], "RPBE": [-14.2, -12.4, -11.1], "range": [14.2, 12.3, 10.7], "range_without_RPBE": [3.7, 3.6, 3.3]}}}, "in_rev-vdW-DF2": {"apart": {"NHNH*": "N to 2 Pt; N to 1 Pt", "NH*": "N to 3 Pt"}, "along_the_path": {"before": {"eV_against_the_top_on_the_structures_mesh": -0.83, "parting_N1–N3_Å": 1.37, "bonded": "N to 2 Pt (×2)"}, "top": {"eV_against_the_top_on_the_structures_mesh": 0.0, "parting_N1–N3_Å": 1.88, "bonded": "N to 2 Pt (×2)"}, "after": {"eV_against_the_top_on_the_structures_mesh": -2.32, "parting_N1–N3_Å": 3.04, "bonded": "N to 3 Pt (×2)"}}, "at_the_top": {"bonds_to_the_slab_Å": {"N1–Pt(s)": [1.98, 2.04], "N3–Pt(s)": [1.98, 2.04]}, "own_bonds_Å": {"N1–H2": 1.03, "N3–H4": 1.03}, "bader_charge_e": -0.58, "bader_charges_e": {"N1": -0.7, "H2": 0.41, "N3": -0.7, "H4": 0.41}, "work_function_eV": {"clean": 5.95, "with_it": 5.27}, "d_band_centre_of_the_bonded_atoms_when_clean_eV": -2.18, "largest_move_of_a_slab_atom_Å": 0.28, "wavenumbers_cm-1": "509i 171 444 445 480 495 556 616 864 899 3356 3358", "structure_Å": "N1 0.00 0.00 1.33; H2 -0.22 0.31 2.29; N3 1.73 -0.74 1.33; H4 2.10 -0.69 2.29; Pt(s) -1.00 -1.13 0.05; Pt(s) 1.41 0.90 0.16; Pt(s) 1.59 -2.25 0.05"}}, "notes": ["No barrier was sought between the gas and its adsorbed state."], "run_times": ["a search for a fragment's poses with the learned potential PET-MAD (80 atoms): 99 s on 16 vCPUs (Intel Xeon).", "a search for a step's saddles with the learned potential PET-MAD (80 atoms): 673 s on 16 vCPUs (Intel Xeon).", "rev-vdW-DF2 search for a saddle and its ends in our DFT code, with the learned potential PET-MAD choosing the steps, 2 runs (80 atoms): 652 to 835 s each on 16 vCPUs (AMD EPYC).", "rev-vdW-DF2 relaxation of a slab in our DFT code (76 atoms): 85 s on 16 vCPUs (Intel Xeon).", "rev-vdW-DF2 single point on a slab in our DFT code, with a search for lower electronic states, 3 runs (76 to 80 atoms): 46 to 1,293 s each on 16 vCPUs (AMD EPYC, Intel Xeon).", "r²SCAN+rVV10 single point on a slab in our DFT code, with a search for lower electronic states, 2 runs (76 to 80 atoms): 208 to 296 s each on 16 vCPUs (AMD EPYC, Intel Xeon).", "optB88-vdW single point on a slab in our DFT code, with a search for lower electronic states, 2 runs (76 to 80 atoms): 71 to 113 s each on 16 vCPUs (AMD EPYC).", "RPBE single point on a slab in our DFT code, with a search for lower electronic states, 2 runs (76 to 80 atoms): 48 to 78 s each on 16 vCPUs (AMD EPYC).", "searches for saddles and their ends with a learned potential, and not DFT (80 atoms): 16 s on one shared H100.", "rev-vdW-DF2 force constants of an adsorbate by finite differences in our DFT code (80 atoms): 1,403 s on 16 vCPUs (Intel Xeon)."]}